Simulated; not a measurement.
{"formula": "BaFe2Al3", "space_group": "Cmcm", "property": "orbital make-up of the electronic states", "method": {"name": "r²SCAN, with Löwdin's projections of the states", "program": "our DFT code", "known_error": "In our tests on 61 crystals, our DFT code and VASP agreed within 0.05 eV on a centre and 1 point on a share nine times in ten, but another choice of orbitals often changes a share by 10 to 60% of itself, and typically moves a centre by 0.1 eV, or by 0.3 for an early metal's d and 0.7 for a metal's p."}, "notes": ["Our DFT code projects the states on free atoms' orbitals, made orthogonal by Löwdin's method, and our own script averages over energy, so counts and shares are approximate.", "A shell's centre is the mean energy of the middle 80% of its filled states, over all its element's atoms, and its marks are the means around their 10% and 90% points. Its count includes its share of the bonds, so a formally empty shell has one too.", "Energies are from the Fermi level, and states are counted down to −12 eV, or −17 for Ba 5p and Al 3p. A shell may have gaps between its marks, so its centre is a mean and needn't be a level. Weight in a distant band can pull a mark far out, and the centre too.", "Densities of states are of both spins, and are converged to about 5%, except beside narrow peaks and in dips. Those at the Fermi level are averaged over about 0.1 eV, so beside a steep edge they take in its tail.", "The rest of the states lies in shells that aren't named, such as most elements' outer s, or in no orbital, as between the atoms. Most metals' empty p shells aren't projected on, so their neighbours' counts and shares take in part of that weight.", "The empty d shell of Ba is projected on for the shares, and not for the counts.", "The d shell of Ba is wide enough to take in part of the neighbours' states, so its weight at the Fermi level can be too high.", "These states are calculated without spin–orbit coupling, which would split Ba 5p.", "The remaining notes are on the crystal's structure and ground state.", "r²SCAN puts the magnetic metals Cr, Fe and Co too low in energy beside many of their compounds, so one that has been made can seem unstable, most of all where that element is among its competing phases.", "r²SCAN can give a metal moments that are too large, or that the real one lacks, and can choose the wrong order."], "values": {"filled_shells": {"Ba 5p": {"electrons_per_atom": 5.9, "centre_eV": -13.77, "lower_mark_eV": -14.3, "upper_mark_eV": -12.7}, "Fe 3d": {"electrons_per_atom": 6.8, "centre_eV": -2.56, "lower_mark_eV": -4.1, "upper_mark_eV": -0.8}, "Al 3p": {"electrons_per_atom": 2.6, "centre_eV": -2.79, "lower_mark_eV": -6.7, "upper_mark_eV": -0.7}}, "states_at_the_fermi_level_per_eV_per_atom": 0.57, "mean_states_per_eV_per_atom_in_ranges_from_the_fermi_level": {"−1.5 to 0 eV": 0.77, "−0.3 to 0 eV": 0.32, "0 to 0.3 eV": 0.77, "0 to 1.5 eV": 0.61}, "shares_at_the_fermi_level_percent": {"Fe 3d": 55, "Al 3p": 19, "Ba 5d": 17, "the rest": 9}, "states_at_the_fermi_level_per_eV_per_atom_of_its_element": {"Ba 5d": 0.58, "Fe 3d": 0.93, "Al 3p": 0.22}}, "structure": {"cell": {"a": 10.969, "b": 8.341, "c": 5.117}, "sites": [["Ba", "4c", 0, 0.1502, 0.25], ["Fe", "8e", 0.3022, 0, 0], ["Al", "4c", 0, 0.559, 0.25], ["Al", "8g", 0.2082, 0.7659, 0.25]], "relaxed_in": "r²SCAN", "starting_structure": "a calculated one from the Alexandria database"}, "ground_state": {"method": "r²SCAN", "program": "our DFT code", "energy_above_hull_meV_per_atom": 71, "magnetic_order": "antiferromagnetic"}, "notes_on_the_results": {"notes": ["Within 1.5 eV of the Fermi level the density of states, per eV and atom and averaged over about 0.1 eV, is highest (1.08) at −1.05 eV. It stays above half of that from −1.83 to −0.43 eV, which reaches beyond those 1.5 eV. Within 1.5 eV of the Fermi level it is lowest (0.27) at +0.85 eV."]}, "run_times": {"this_property": ["Our DFT code, r²SCAN single point with density of states, 2 runs (12 atoms, 252 k-points, 1,300-point k-mesh for the density of states, spin-polarised): 3.5 to 3.9 min each on 16 vCPUs (Intel Xeon).", "Of these, the runs added for the analysis of the shells (methods run: r²SCAN) used 57 vCPU-minutes.", "Of these, the runs added for the analysis of the Fermi level (methods run: r²SCAN) used 63 vCPU-minutes.", "A calculation may also rest on runs that weren't added for it."]}}